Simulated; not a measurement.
{"step": "Si3H8* → SiH3SiH2SiH2* + H*", "covered_by": "Cl*, 6 in the cell, or 5.7 a nm²", "face": "δ-Ni₂Si(100)", "about": "Part of a network of reactions for the thermal atomic layer deposition of Ni2Si on itself. The slab was cut from the crystal at rev-vdW-DF2's lattice (a = 5.016, b = 3.715, c = 7.040 Å), and is 6.9 Å thick, with its lowest 44% of atoms held and Ni outermost. In rev-vdW-DF2 it had the lowest surface energy, by only 1 to 3%, of 57 endings of 9 low-index faces that aren't polar, each in its smallest cell, at chemical potentials midway between those of the film's equilibria with its two neighbouring solids. In rev-vdW-DF2's tests of this slab with Cl, CO and an adatom, a finer k-mesh than the energies' moved an energy of adsorption by up to 0.007 eV (0.5%), a wider cell (where the site was the same) by 0.009 eV (0.7%), and more held layers by 0.07 eV (5.0%), where the percentages are of those energies' mean size. The film is taken to be this form of the crystal, though it may grow in another, or be amorphous.", "method": "Plane-wave PAW DFT in our DFT code. rev-vdW-DF2 made the structures and vibrations, from starts that learned potentials proposed, and r²SCAN+rVV10, optB88-vdW and RPBE are single points on those structures. optB88-vdW is close kin to rev-vdW-DF2, so their agreement shows little. RPBE has no dispersion, so it binds large fragments too weakly, to the slab and to each other. A star marks what is adsorbed. Energies are electronic, with no zero-point energy unless they say so. PET-MAD ran with D3 dispersion. The slab is Ni48Si24, with its lowest 32 atoms held, in a cell of 1.05 nm² by 25 Å, with a dipole correction. Its k-mesh is 2×2 shifted for structures and 3×3 for energies, which are extrapolated from a Gaussian smearing of 0.2 eV. Each energy had a search for lower electronic states. rev-vdW-DF2's also tested for a magnet, and the other methods have spin only where it found one. In a bond or a structure the slab's atoms are marked (s) and the layer's (l), and z is from the slab's highest atom under the layer alone. Atoms count as bonded within 1.22 times the sum of their covalent radii plus 0.1 Å, and hollows of different stacking aren't told apart. Wavenumbers are with the slab held still, so by the reduced mass the stretch of a bond to one of its atoms is too low, by up to about half where that atom is much the lighter. The layer is held still too, so the stretch of a heavy atom's bond to one of its light atoms can be several times too low. The layer's copies are spectators, and whatever the equation names is added to them. Every structure has that same count, which stay whole on the slab but are arranged anew, and its energy is taken against the layer alone, as its own search arranged it, which needn't be the lowest way. What is added can squeeze the spectators into the rest of a small cell, which can cost more than on a wide face at this coverage. Only a metal atom that is added, bare or in a complex, may bond to spectators, and not if one of its ligands is their like. Any other bond to one counts as another species, and so as another step. Whether such a layer would form, or last at a process's temperature, isn't tested here. Each reactant and product is at its lowest found, in a cell of its own with the whole layer. But Si3H8* was sought by landing the free molecule, so a lower form may lie behind a barrier. A path may pass through such a form, and the values still count from the given one.", "the_layer_alone_in_rev-vdW-DF2": {"copies_by_their_bonds": {"Cl to 2 Ni": 4, "Cl to 1 Ni and 1 Si": 2}}, "search": "The learned potential PET-MAD began 18 scans and 40 guesses with the bonds half made, tried tops in 64 further arrangements of the spectators, and refined the lowest. DFT tried 3 of its lowest paths, and a lower one may exist. Moves between sites, of the spectators too, are taken to be faster than the step.", "known_errors": ["Against 15 barriers of small molecules on Ru, Rh, Ir and NiAl, derived from measurements (three are those of functionals that match molecular beams, one of them RPBE), the mean absolute error was 0.41 eV (46% of the mean size) in rev-vdW-DF2, 0.50 (55%) in r²SCAN+rVV10, 0.35 (39%) in optB88-vdW and 0.16 (18%) in RPBE. On average rev-vdW-DF2 put the 7 from the gas 0.56 eV (77%) too low, the 5 splittings on the surface 0.29 eV (31%) too low and the 3 recombinations 0.28 eV (22%) too high. In rev-vdW-DF2, 29 differences between them of over 0.2 eV (0.87 on average) were 58% off, and 86% had the right sign. So rev-vdW-DF2 missed our pass mark (0.2 eV and 25%, with differences under 50% off and 85% right in sign). RPBE met it. Trends between faces are barely tested. No measured case had a halogen, a precursor or a large ligand, or was on Mo or a silicide.", "That check is of clean faces. Among spectators only two values were checked, water's binding among O on Ru and CO's barrier to burning among O on Rh (with 0.44 of a layer, against the measured 0.5), and the mean absolute error was 0.18 eV (20% of the mean size) in rev-vdW-DF2, 0.33 (37%) in r²SCAN+rVV10, 0.18 (21%) in optB88-vdW and 0.27 (30%) in RPBE. These are too few for a pass.", "A lower arrangement may exist. A fragment that is no step's reactant has seldom had such a start.", "Of 161 random states and tops on covered faces, a search twice as long from another seed found one lower by over 0.1 eV for 29 (18%), by 1.12 eV at most, and only a higher one for 25. It found one for 1 of the 2 that had none.", "In 14 random cases with no spin in the narrower cells, VASP's r²SCAN+rVV10 gave the saddles' heights over their two ends within 0.008 eV of this program's on average (1.0% of their mean size), and 0.04 eV at worst."], "outcome": "The top is a saddle that was converged on DFT's forces, with a negative curvature along its mode. DFT relaxations from its two sides gave the structures before and after it. Those could stop at 0.05 eV/Å, so either may be a shelf and no true minimum.", "top_above_the_reactants_eV": {"covered": {"rev-vdW-DF2": 0.13, "r²SCAN+rVV10": 0.01, "optB88-vdW": 0.32, "RPBE": 0.86, "range": "0.85 eV, 258% of their mean size (0.31 eV without RPBE)"}, "clean": {"rev-vdW-DF2": 0.02, "r²SCAN+rVV10": 0.02, "optB88-vdW": 0.03, "RPBE": 0.03}}, "top_above_the_free_molecule_eV": {"covered": {"rev-vdW-DF2": -1.41, "r²SCAN+rVV10": -1.84, "optB88-vdW": -1.16, "RPBE": 0.45, "range": "2.29 eV, 188% of their mean size (0.68 eV without RPBE)", "signs": "differ, but only by RPBE's"}, "clean": {"rev-vdW-DF2": -3.47, "r²SCAN+rVV10": -3.92, "optB88-vdW": -3.18, "RPBE": -2.19}}, "top_above_the_products_eV": {"covered": {"rev-vdW-DF2": 0.66, "r²SCAN+rVV10": 0.63, "optB88-vdW": 0.78, "RPBE": 0.93, "range": "0.30 eV, 40% of their mean size (0.15 eV without RPBE)"}, "clean": {"rev-vdW-DF2": 0.7, "r²SCAN+rVV10": 0.76, "optB88-vdW": 0.52, "RPBE": 0.68}}, "reaction_energy_eV": {"clean": {"rev-vdW-DF2": -0.68, "r²SCAN+rVV10": -0.74, "optB88-vdW": -0.48, "RPBE": -0.65}}, "rise_of_the_top_from_the_clean_face_eV": {"rev-vdW-DF2": 2.06, "r²SCAN+rVV10": 2.09, "optB88-vdW": 2.03, "RPBE": 2.64, "range": "0.61 eV, 28% of their mean size (0.06 eV without RPBE)", "signs": "agree"}, "entrance": "PET-MAD pressed the molecule through the layer onto the slab and lifted it off in several ways, and DFT relaxed only the highest point of the lowest one or two, with the height of its centre held and springs that keep its bonds from stretching far, which can raise it. A point whose layer then moved by over 0.8 Å is passed over, so the easiest way in may be lower. It lay 3.6 Å from the slab, and at -0.31 eV against the free molecule in rev-vdW-DF2. So no clear barrier over the gas was seen, but the potential may hide one further in.", "rates": {"about": "By transition-state theory, at kT/h over the highest in free energy of the top and the two sides, with no tunnelling, diffusion or count of equivalent paths. Where two fragments meet, a constant is per site, and is to be multiplied by both coverages. The adsorbate's atoms vibrate harmonically on a rigid slab, with imaginary modes and those under 50 cm⁻¹ raised to that, which understates the entropy of what is loosely bound. They leave out the layer's own vibrations and the entropy of its arrangements.", "°C": [200, 300, 400], "forward": {"rev-vdW-DF2_zero_point_change_to_the_top_eV": -0.04, "rev-vdW-DF2_prefactor_over_the_top_at_300_°C_per_s": "1.5e+11", "log10_rate_constant_per_s": {"rev-vdW-DF2": [10.3, 10.4, 10.5], "r²SCAN+rVV10": [11.5, 11.4, 11.4], "optB88-vdW": [8.2, 8.7, 9.0], "RPBE": [2.4, 3.9, 5.0], "range": [9.1, 7.5, 6.4], "range_without_RPBE": [3.3, 2.7, 2.4]}}, "backward": {"rev-vdW-DF2_zero_point_change_to_the_top_eV": -0.02, "rev-vdW-DF2_prefactor_over_the_top_at_300_°C_per_s": "9.4e+11", "log10_rate_constant_per_s": {"rev-vdW-DF2": [5.1, 6.3, 7.1], "r²SCAN+rVV10": [5.5, 6.6, 7.4], "optB88-vdW": [3.8, 5.2, 6.2], "RPBE": [2.3, 4.0, 5.1], "range": [3.2, 2.6, 2.3], "range_without_RPBE": [1.7, 1.4, 1.2]}}, "from_the_gas": {"about": "Of an ideal gas that is trapped at every collision, and then either leaves or takes this step, on 15 sites a nm². It assumes a free way to where the path begins, which may be a ready hole in the layer, so the real chance may be orders of magnitude lower.", "collisions_per_site_and_s_at_10_Pa": [8400.0, 7600.0, 7000.0], "log10_chance_per_collision_if_the_way_in_is_free": {"rev-vdW-DF2": [0.0, 0.0, 0.0], "r²SCAN+rVV10": [0.0, 0.0, 0.0], "optB88-vdW": [0.0, 0.0, 0.0], "RPBE": [-11.5, -10.7, -10.0], "range": [11.5, 10.7, 10.0], "range_without_RPBE": [0.0, 0.0, 0.0]}}}, "in_rev-vdW-DF2": {"apart": {"Si3H8*": "Si to 2 Ni; H to 1 Ni (×2)", "H*": "H to 2 Ni", "SiH3SiH2SiH2*": "Si to 1 Ni and 1 Si; Si to 2 Ni; H to 1 Ni"}, "along_the_path": {"before": {"eV_against_the_top_on_the_structures_mesh": -0.09, "parting_Si1–H3_Å": 1.65, "bonded": "Si to 2 Ni (×2); H to 1 Ni (×4)"}, "top": {"eV_against_the_top_on_the_structures_mesh": 0.0, "parting_Si1–H3_Å": 2.08, "bonded": "Si to 2 Ni (×2); H to 1 Ni (×4)"}, "after": {"eV_against_the_top_on_the_structures_mesh": -0.23, "parting_Si1–H3_Å": 3.07, "bonded": "Si to 2 Ni (×2); H to 1 Ni (×4)"}}, "at_the_top": {"bonds_to_the_slab_Å": {"Si1–Ni(s)": [2.27, 2.38], "H2–Ni(s)": [1.62], "H3–Ni(s)": [1.54], "Si8–Ni(s)": [2.37, 2.42], "H9–Ni(s)": [1.59], "H10–Ni(s)": [1.58]}, "own_bonds_Å": {"Si1–H2": 1.61, "Si1–H4": 1.49, "Si1–Si5": 2.35, "Si5–H6": 1.49, "Si5–H7": 1.5, "Si5–Si8": 2.35, "Si8–H9": 1.65, "Si8–H10": 1.63, "Si8–H11": 1.49}, "bader_charge_e": 0.24, "bader_charges_e": {"Si1": 1.35, "Si5": 1.41, "Si8": 1.56}, "work_function_eV": {"the_layer_alone": 5.86, "with_it": 5.19}, "wavenumbers_cm-1": "399i 87 98 154 166 179 207 275 366 383 395 441 443 545 574 621 623 664 671 687 718 891 1283 1293 1367 1479 1508 1552 1603 2122 2143 2149 2153", "to_the_nearest_spectators_Å": ["H2–Cl(l) 2.54", "H10–Cl(l) 2.55", "Si1–Cl(l) 3.45"], "structure_Å": "Si1 0.00 0.00 1.63; H2 1.27 0.72 0.93; H3 -1.88 0.11 0.74; H4 -0.57 1.11 2.45; Si5 1.11 -1.56 2.99; H6 0.18 -2.62 3.48; H7 1.70 -0.86 4.18; Si8 2.83 -2.48 1.69; H9 2.71 -4.07 1.27; H10 3.27 -1.18 0.83; H11 4.08 -2.70 2.47; Ni(s) 0.68 0.61 -0.57; Ni(s) -1.19 -1.05 0.01; Ni(s) 3.27 -1.86 -0.60; Ni(s) 1.71 -3.78 0.06; Cl(l) 2.56 2.84 1.46; Cl(l) 5.35 0.17 1.46; Cl(l) -2.28 -2.58 1.38"}}, "doubts": ["Some of these results are doubtful; see the notes after them."], "notes_on_the_results": {"doubts": ["In rev-vdW-DF2 2 of 6 starts of Si3H8* didn't stay as they were. The lowest of those became SiH3SiH2SiH2* + H*, 0.06 eV above the given state, which may be short-lived.", "On PET-MAD 9 of 56 starts of Si3H8* broke up, so it may split where it reaches the slab, as most of those starts put it in a ready hole in the layer. Its state is only the lowest that stayed whole.", "On PET-MAD 71 of 112 starts of Si3H8* on the clean face broke up, so it may split as it lands. Its state is only the lowest that stayed whole."]}, "run_times": ["a search for a fragment's layers with the learned potential PET-MAD (86 atoms): 2,637 s on 16 vCPUs (AMD EPYC).", "anneals by molecular dynamics, and relaxations with a learned potential, and not DFT (78 atoms): 63 s on one shared H100.", "relaxations with a learned potential, and not DFT (78 atoms): 1 s on one shared H100.", "rev-vdW-DF2 relaxation of a slab in our DFT code, 4 runs (78 atoms): 54 to 76 s each on 16 vCPUs (AMD EPYC).", "rev-vdW-DF2 single point on a slab in our DFT code, with a search for lower electronic states, 4 runs (78 to 89 atoms): 24 to 495 s each on 16 vCPUs (AMD EPYC, Intel Xeon).", "a search for a fragment's poses with the learned potential PET-MAD (83 atoms): 1,081 s on 16 vCPUs (AMD EPYC).", "a search for a step's saddles with the learned potential PET-MAD, 2 runs (83 to 89 atoms): 940 to 1,439 s each on 16 vCPUs (AMD EPYC, Intel Xeon).", "a search for a fragment's poses among spectators with the learned potential PET-MAD (89 atoms): 686 s on 16 vCPUs (AMD EPYC).", "rev-vdW-DF2 search for a saddle and its ends in our DFT code, with the learned potential PET-MAD choosing the steps (89 atoms): 1,139 s on 16 vCPUs (Intel Xeon).", "r²SCAN+rVV10 single point on a slab in our DFT code, with a search for lower electronic states, 2 runs (78 to 89 atoms): 133 to 171 s each on 16 vCPUs (AMD EPYC).", "optB88-vdW single point on a slab in our DFT code, with a search for lower electronic states, 2 runs (78 to 89 atoms): 66 to 68 s each on 16 vCPUs (AMD EPYC).", "RPBE single point on a slab in our DFT code, with a search for lower electronic states, 2 runs (78 to 89 atoms): 35 to 59 s each on 16 vCPUs (AMD EPYC).", "rev-vdW-DF2 force constants of an adsorbate by finite differences in our DFT code, 2 runs (89 atoms): 488 to 812 s each on 16 vCPUs (AMD EPYC, Intel Xeon)."]}